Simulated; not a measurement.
{"formula": "InMo4S8", "space_group": "F-43m", "property": "refractive index and optical absorption", "method": {"name": "r²SCAN by independent particles, moved to HSE06's gap, without excitons, local fields, phonons or spin–orbit coupling", "program": "dft", "known_error": "We have no test on magnets, and in our tests on 54 other crystals with direct gaps over 1.2 eV, it missed the refractive index measured below the gap by 3% on average."}, "notes": ["Spin–orbit coupling, which is left out, may change the gap and this spectrum.", "The onsets share the error of HSE06's gap. We have no test on such magnets, and in our tests on 44 magnetic insulators of 3d metals HSE06 missed the measured gap by 0.7 eV on average.", "The remaining notes are on the crystal's structure and ground state.", "r²SCAN can choose the wrong magnetic order, or give one to a crystal that really has none."], "caution": "Some of these results are doubtful; see the notes after them.", "values": {"refractive_index_at_long_wavelengths": 3.36, "electronic_permittivity": 11.3, "refractive_index_at_589_nm": 3.71, "abbe_number": null, "onset_of_direct_absorption_at_1_per_μm_eV": 0.94, "onset_of_direct_absorption_at_10_per_μm_eV": 1.22, "direct_absorption_at_589_nm_per_μm": 5.3, "efficiency_of_an_ideal_solar_cell_0.5_μm_thick_by_direct_absorption_percent": 23.1}, "structure": {"cell": {"a": 9.938}, "sites": [["In", "4a", 0, 0, 0], ["Mo", "16e", 0.3988, 0.3988, 0.3988], ["S", "16e", 0.1407, 0.1407, 0.1407], ["S", "16e", 0.6313, 0.6313, 0.6313]], "relaxed_in": "r²SCAN", "starting_structure": "a guess, made by putting other elements into a known structure and scaling its cell"}, "ground_state": {"method": "r²SCAN", "program": "dft", "energy_above_hull_meV_per_atom": 17, "magnetic_order": "ferromagnetic", "kind_of_order_is_decided_in_this_method": false}, "notes_on_the_results": {"notes": ["Every transition is moved up by 0.62 eV, which makes the least direct gap 0.93 eV, as in HSE06. That is also its band gap.", "The transition across r²SCAN's least direct gap, at X, is forbidden or nearly so: its Kane energy 2|p|²/m is under 0.01 eV. The first transition at that point whose mean Kane energy is 1 eV or more lies 2.04 eV higher.", "The polarisations' onsets lie close together: their spread, from where one reaches 1 per μm to where all do, is 0.02 eV.", "Up to 8 eV, the mean ε₂, smoothed, has peaks of 3.3 at 1.2 eV, 12 at 4.2 eV and 14 at 6.3 eV.", "Light of 589 nm lies above the direct gap, so the index there is the real part of a complex one, which we haven't tested and which can change fast with the wavelength. The mean index rises by 0.3063 from 656 to 486 nm, for an Abbe number of 8.9, which doesn't count, since the crystal absorbs at or near those wavelengths.", "Sunlight (AM1.5G) offers 51.7 mA/cm² above the band gap of 0.93 eV, of which a film 500 nm thick on a mirror, with no reflection at its front, absorbs 39.2. With only the radiative loss of a perfect absorber with that gap, a film's efficiency would be 23.1%. That is as uncertain as the absorption near the edge.", "The shift exceeds the gap that it corrects, so the strength of the absorption near the edge is uncertain. Where that absorption is strong, the index is uncertain too, even at long wavelengths. In a magnet one shift for all transitions is crude, and those within an ion's own shell, which colour many such crystals, are missing. Its magnetic order, with its orbitals, has less symmetry than the given structure, and so adds to any difference between polarisations. Domains, or warmth, would average that part out.", "The order of its spins splits polarisations that the given structure makes alike, so the spread of the onsets is unsure, and the birefringence may owe something to that order.", "HSE06 can hold up moments and open a false gap in a compound of a 4d or 5d metal that is really a metal, as many ruthenates and molybdates are.", "The remaining notes are on the crystal's structure and ground state.", "The magnetic order is undecided, since the lowest states are too close to rank with confidence.", "A distortion to a lower symmetry strains the crystal by up to 1.0% and shifts atoms by up to 0.04 Å, which is averaged out in the structure that is given.", "In r²SCAN, a gap as narrow as this crystal's is often half the real one, or less."]}, "run_times": {"this_property": ["HSE06 single point with band energies (13 atoms, 3×3×3 k-mesh, bands at 7 k-points, spin-polarised): 60 s on 16 vCPUs (AMD EPYC).", "PBEsol+U single point, 2 runs (13 atoms, 16 k-points, spin-polarised): 8 to 12 s each on 4 vCPUs (AMD EPYC).", "PBEsol+U search for the lowest filling of the orbitals (13 atoms, 16 k-points, spin-polarised, light settings): 97 s on 4 vCPUs (AMD EPYC).", "HSE06 single point with band energies (13 atoms, 3×3×3 k-mesh, bands at 7 k-points, spin-polarised): 2.6 min on 16 vCPUs (AMD EPYC).", "r²SCAN single point with independent-particle optics, 2 runs (13 atoms, 192 k-points, spin-polarised): 33 s (1 k-point for the optics, 37 empty bands) and 5.2 min (69 empty bands) on 16 vCPUs (AMD EPYC).", "Together these used 2.6 vCPU-hours."]}}